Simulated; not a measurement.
{"formula": "HfZr2Si2", "space_group": "P4/mbm", "property": "surface energy and work function", "of": {"face": "(1 1 0)", "termination": "half a plane of Hf, with Zr at 0.77 Å beneath it as cut"}, "method": {"name": "r²SCAN on a slab", "program": "dft", "known_error": "In our r²SCAN tests, work functions were 0.2 eV too low on average and up to 0.7 (37 faces of 16 crystals), and five elements' mean surface energies within 21% of measurement; compounds' are untested."}, "notes": ["The surface stress is rough: in our test on one face of a metal, it went from 0.8 to 1.9 N/m with the mesh and the thickness.", "The cut leaves half of one plane on each side, and a face that ends in a whole plane can have very different values.", "The cut breaks 21.6 Hf–Zr (3.20 Å), 10.8 Hf–Si (2.80 Å), 10.8 Zr–Si (2.75 Å) and 10.8 Zr–Zr (3.69 Å) bonds per nm², for the two new faces together.", "The slab is bare and stoichiometric. A learned potential (PET-OMat) chose its cut and starting positions, from which r²SCAN relaxed it. A reconstruction may have been missed, and no other thickness was tried.", "The values leave out spin–orbit coupling."], "values": {"surface_energy_J_per_m2": 2.42, "work_function_eV": 3.42, "tensile_surface_stress_averaged_over_directions_N_per_m": 1.2, "outer_atoms_move_out_from_slab_middle_A": {"Hf": -0.15}}, "structure": {"cell": {"a": 7.056, "c": 3.712}, "sites": [["Hf", "2a", 0, 0, 0], ["Zr", "4h", 0.1731, 0.6731, 0.5], ["Si", "4g", 0.3767, 0.8767, 0]], "relaxed_in": "r²SCAN", "starting_structure": "a calculated one from the Open Quantum Materials Database", "slab": {"atoms": 30, "thickness_A": 15.0, "surface_cell": {"a": 3.71, "b": 9.98, "gamma": 90.0}}}, "ground_state": {"method": "r²SCAN", "program": "dft", "energy_above_hull_meV_per_atom": 0, "magnetic_order": "none"}, "notes_on_the_results": {"notes": ["Another cut of this face gives 2.32 J/m², as the mean of its two sides.", "Another cut of this face gives 2.26 J/m², as the mean of its two sides."]}, "run_times": {"this_property": ["The learned potential PET-OMat, first guess at the structure, which DFT may not use (10 atoms): 18 s on 4 vCPUs (AMD EPYC).", "The learned potential PET-OMat, screening and relaxations of candidate slabs, 4 runs (at most 112 atoms): from 42 s (1 face) to 1.9 min (11 faces) on 16 vCPUs (AMD EPYC), summing to 4.9 min.", "r²SCAN relaxation in a fixed cell, 6 runs (cell with vacuum): from 48 s (30 atoms, 40 k-points, 5 steps) to 94 s (60 atoms, 20 k-points, 5 steps) on 16 vCPUs (Intel Xeon), summing to 6.8 min.", "r²SCAN single point, 11 runs: from 22 s (10 atoms, 1,200 k-points) to 1.8 min (60 atoms, 48 k-points, cell with vacuum) on 16 vCPUs (Intel Xeon), summing to 11 min.", "Together these used 6.1 vCPU-hours.", "These runs were for 6 cuts of its faces together."]}}